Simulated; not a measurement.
{"material": "Ta₂AlC on Si(111)", "family": "metallic compounds on silicon and germanium", "design": {"semiconductor": "Si", "face": "(111)", "contact": "Ta2AlC"}, "name": "Ta₂AlC on Si(111)", "semiconductor": "Si", "semiconductor_face": "(111)", "contact": "Ta2AlC", "contact_structure": "MAX phase", "contact_space_group": "P6_3/mmc", "spin": "none, so any magnetic order is left out", "terminating_element": null, "segregated_element": null, "method": "Periodic cells of alternating semiconductor and contact, each with two interfaces and its own orientation of the contact, which takes the strain. The learned potential PET-MAD chose each cell's endings and arrangement. Our DFT code then relaxed all but the semiconductor's middle in r²SCAN (PAW, 480 eV). A barrier joins r²SCAN's Fermi level to the bulk's HSE06 band edges through the electrostatic potential in that middle, with spin–orbit coupling in the valence edge. It and the interface energy are means of the cell's two interfaces. The interface energy is against the bulk semiconductor and the strained contact, whose strain energy is the learned potential's, at the chemical potentials given, which are in the middle of any range that is left free, and against the pure element for any added atoms. That with no reservoir has each cell at the potentials that favour it least, of those that the two crystals allow. A relaxation has settled once its forces are under 0.12 eV/Å and the next step promises under 0.03 eV, or once they are under 0.35 eV/Å and two steps have gained under 0.03 eV.", "check_against_measurements": {"summary": "This method failed its comparison with measurements on such contacts. Against published barriers of 12 compound contacts on Si and Ge, half of them sputtered nitrides and most with one reading, it was 0.30 eV off (root mean square). The difference between two contacts was 0.36 eV off, which is worse than the 0.26 eV of predicting none, and had the right sign in only 7 of 18 pairs that differ by 0.2 eV or more. Three of the nitrides, including the worst miss, had an amorphous layer at the interface, which the calculation lacks, but it fails without them too. SiGe and interface energies are unchecked. So these values are this method's, and aren't known to be a real contact's.", "properties": {}}, "notes": ["every interface is clean and at 0 K; the search lets the outer 3 to 4 Å of each crystal mix, which for a reactive metal can take up most or all of the contact, as that may be only 11 Å thick", "the search is short and can miss the lowest arrangement, and the barriers have no image lowering or band bending", "the k-mesh is shifted to leave out the zone's centre, so states at a band's very edge aren't sampled; a negative barrier means that the Fermi level lies in the band, and its size is rough", "VASP supplied the band edges' small steps from the k-mesh to the true extrema, and the spin–orbit shift"], "caution": "Some of these results are doubtful; see the notes after them.", "electron_barrier_eV": 0.22, "hole_barrier_eV": 0.9, "hse06_band_gap_eV": 1.12, "interface_energy_J_per_m2": 1.26, "interface_energy_with_no_reservoir_J_per_m2": 2.36, "values_are": "means over the cells", "cells_without_a_result": 0, "barrier_standard_error_eV": 0.1, "barrier_standard_error_is": "from the 0.14 eV by which such a contact's cells usually scatter", "chemical_potentials_against_the_elements_eV": {"Si": 0.0, "Ta": -0.41, "Al": -0.83, "C": -0.83}, "cells": [{"contact_face": "(0001)", "contact_strains_percent": [-4.5, -4.5], "area_angstrom2": 89.7, "formula": "C48Al36Si106Ta98", "electron_barrier_eV": 0.18, "hole_barrier_eV": 0.94, "interface_energy_J_per_m2": 1.31, "rough_electron_barriers_at_the_semiconductors_upper_and_lower_faces_from_the_field_in_its_middle_eV": [0.09, 0.28], "depth_of_the_deepest_atom_whose_bonding_differs_from_the_bulks_angstrom": 3.9, "k_mesh": [4, 4, 1], "largest_force_eV_per_angstrom": 0.069, "relaxation_settled": true, "thickest_mixed_layer_angstrom": 0.7, "contact_atoms": 182, "contact_atoms_over_3.6_angstrom_from_the_semiconductors": 147, "structure_from_the_learned_potential": {"lattice_angstrom": [[-1.923, 9.993, 0.0], [-7.693, -6.662, 0.0], [-2.818, -8.052, 49.723]], "species": ["Ta", "Ta", "Ta", "Ta", "Ta", "Ta", "Ta", "Ta", "Ta", "Ta", "Ta", "Ta", "C", "C", "C", "C", "C", "C", "C", "C", "C", "C", "C", "C", "Ta", "Ta", "Ta", "Ta", "Ta", "Ta", "Ta", "Ta", "Ta", "Ta", "Ta", "Ta", "Si", "Si", "Si", "Si", "Si", "Si", "Si", "Si", "Si", "Si", "Si", "Ta", "Si", "Si", "Si", "Si", "Si", "Si", "Si", "Si", "Si", "Si", "Si", "Si", "Si", "Si", "Si", "Si", "Si", "Si", "Si", "Si", "Si", "Si", "Si", "Si", "Si", "Si", "Si", "Si", "Si", "Si", "Si", "Si", "Si", "Si", "Si", "Si", "Si", "Si", "Si", "Si", "Si", "Si", "Si", "Si", "Si", "Si", "Si", "Si", "Si", "Si", "Si", "Si", "Si", "Si", "Si", "Si", "Si", "Si", "Si", "Si", "Si", "Si", "Si", "Si", "Si", "Si", "Si", "Si", "Si", "Si", "Si", "Si", "Si", "Si", "Si", "Si", "Si", "Si", "Si", "Si", "Si", "Si", "Si", "Si", "Si", "Ta", "Si", "Si", "Si", "Si", "Si", "Si", "Si", "Si", "Si", "Si", "Ta", "Ta", "Ta", "Ta", "Ta", "Ta", "Ta", "Ta", "Ta", "Ta", "Ta", "Ta", "C", "C", "C", "C", "C", "C", "C", "C", "C", "C", "C", "C", "Ta", "Ta", "Ta", "Ta", "Ta", "Ta", "Ta", "Ta", "Ta", "Ta", "Ta", "Ta", "Al", "Al", "Al", "Al", "Al", "Al", "Al", "Al", "Al", "Al", "Al", "Al", "Ta", "Ta", "Ta", "Ta", "Ta", "Ta", "Ta", "Ta", "Ta", "Ta", "Ta", "Ta", "C", "C", "C", "C", "C", "C", "C", "C", "C", "C", "C", "C", "Ta", "Ta", "Ta", "Ta", "Ta", "Ta", "Ta", "Ta", "Ta", "Ta", "Ta", "Ta", "Al", "Al", "Al", "Al", "Al", "Al", "Al", "Al", "Al", "Al", "Al", "Al", "Ta", "Ta", "Ta", "Ta", "Ta", "Ta", "Ta", "Ta", "Ta", "Ta", "Ta", "Ta", "C", "C", "C", "C", "C", "C", "C", "C", "C", "C", "C", "C", "Ta", "Ta", "Ta", "Ta", "Ta", "Ta", "Ta", "Ta", "Ta", "Ta", "Ta", "Ta", "Al", "Al", "Al", "Al", "Al", "Al", "Al", "Al", "Al", "Al", "Al", "Al"], "cartesian_positions_angstrom": [[-3.356, -1.65, -15.356], [-2.354, 8.902, -15.35], [-2.368, 1.144, -15.344], [-5.259, 0.574, -15.343], [-3.344, 6.112, -15.334], [-8.146, 0.003, -15.331], [-7.188, 2.804, -15.318], [-4.302, 3.382, -15.316], [-6.252, 5.574, -15.298], [-6.241, -2.206, -15.291], [-7.183, -4.964, -15.274], [-1.422, 3.925, -15.269], [-2.05, -0.535, -14.097], [-3.976, 1.699, -14.068], [-6.864, 1.126, -14.041], [-2.029, 7.221, -14.033], [-4.936, -1.078, -14.036], [-4.979, 6.671, -14.02], [-8.773, 3.347, -14.008], [-5.92, 3.92, -13.998], [-1.11, 2.225, -13.982], [-3.033, 4.471, -13.962], [-7.837, -1.635, -13.938], [-5.904, -3.866, -13.919], [-3.655, 7.774, -12.875], [-5.568, 2.255, -12.767], [-8.454, 1.658, -12.711], [-6.53, -0.518, -12.715], [-3.617, 0.046, -12.702], [-0.767, 0.509, -12.69], [-2.706, 2.781, -12.689], [-4.649, -2.708, -12.667], [-4.657, 5.034, -12.65], [-7.537, -3.332, -12.641], [-1.792, 5.578, -12.562], [-7.517, 4.434, -12.537], [-2.152, -1.068, -10.703], [-4.168, 1.728, -10.66], [-8.012, 0.095, -10.604], [-3.572, 6.427, -10.607], [-1.545, 3.954, -10.586], [-9.004, 3.019, -10.558], [-6.577, -2.03, -10.573], [-6.103, 5.871, -10.552], [-5.962, 3.49, -10.518], [-4.577, -0.774, -10.48], [-6.934, -4.566, -10.443], [-1.727, 1.336, -10.084], [-5.773, -3.363, -8.464], [-3.894, -0.013, -8.335], [-9.514, 3.3, -8.272], [-1.853, 3.437, -8.276], [-3.806, 6.626, -8.267], [-7.73, 0.03, -8.25], [-5.796, 3.346, -8.192], [-3.841, -2.255, -7.504], [-1.904, 1.113, -7.498], [-5.781, 1.116, -7.469], [-3.835, 4.426, -7.466], [-7.615, -2.2, -7.448], [-1.942, 7.774, -7.434], [-7.682, 4.495, -7.417], [-7.693, -2.221, -5.104], [-1.923, 7.773, -5.104], [-5.77, 1.11, -5.104], [-7.693, 4.442, -5.104], [-1.923, 1.11, -5.104], [-3.846, 4.442, -5.104], [-3.846, -2.221, -5.104], [-5.77, -1.11, -4.318], [-7.693, 2.221, -4.318], [-3.846, 2.221, -4.318], [-5.77, 5.552, -4.318], [-7.693, -4.442, -4.318], [-1.923, 5.552, -4.318], [-1.923, -1.11, -4.318], [-5.77, -1.11, -1.963], [-7.693, 2.221, -1.963], [-3.846, 2.221, -1.963], [-5.77, 5.552, -1.963], [-7.693, -4.442, -1.963], [-1.923, 5.552, -1.963], [-1.923, -1.11, -1.963], [-3.846, 0.0, -1.178], [-5.77, 3.331, -1.178], [-1.923, 3.331, -1.178], [-3.846, 6.662, -1.178], [-5.77, -3.331, -1.178], [-7.693, 0.0, -1.178], [-1.923, 9.993, -1.178], [-3.846, 0.0, 1.178], [-5.77, 3.331, 1.178], [-1.923, 3.331, 1.178], [-3.846, 6.662, 1.178], [-5.77, -3.331, 1.178], [-7.693, 0.0, 1.178], [-1.923, 9.993, 1.178], [-1.923, 1.11, 1.963], [-3.846, 4.442, 1.963], [-7.693, -2.221, 1.963], [-1.923, 7.773, 1.963], [-3.846, -2.221, 1.963], [-5.77, 1.11, 1.963], [-7.693, 4.442, 1.963], [-1.923, 1.11, 4.318], [-3.846, 4.442, 4.318], [-7.693, -2.221, 4.318], [-1.923, 7.773, 4.318], [-3.846, -2.221, 4.318], [-5.77, 1.11, 4.318], [-7.693, 4.442, 4.318], [-7.693, -4.442, 5.104], [-1.923, 5.552, 5.104], [-5.77, -1.11, 5.104], [-7.693, 2.221, 5.104], [-1.923, -1.11, 5.104], [-3.846, 2.221, 5.104], [-5.77, 5.552, 5.104], [-1.905, -1.168, 7.424], [-1.926, 5.54, 7.428], [-7.725, 2.226, 7.45], [-5.842, -1.107, 7.464], [-3.833, 2.358, 7.47], [-7.691, -4.474, 7.504], [-5.807, 5.531, 7.52], [-3.85, 0.05, 7.799], [-7.763, 0.029, 8.28], [-1.946, 9.942, 8.308], [-3.808, 6.617, 8.325], [-5.82, -3.309, 8.363], [-1.836, 3.394, 8.359], [-5.843, 3.288, 8.39], [-3.608, 0.155, 10.008], [-5.811, 5.382, 10.182], [-7.891, 0.195, 10.646], [-1.338, 3.94, 10.642], [-7.004, 3.077, 10.67], [-1.969, 9.748, 10.683], [-3.371, 6.48, 10.679], [-3.326, -1.991, 10.751], [-6.056, -3.234, 10.754], [-3.991, 3.735, 10.777], [-5.594, 1.015, 10.792], [-1.897, 1.475, 10.8], [-1.66, 5.85, 12.648], [-3.617, 0.292, 12.724], [-7.47, 4.778, 12.714], [-8.395, 1.993, 12.719], [-3.571, 8.101, 12.778], [-5.496, 2.584, 12.81], [-2.615, 3.066, 12.82], [-6.489, -0.265, 12.842], [-4.544, 5.333, 12.848], [-7.464, -3.047, 12.852], [-4.589, -2.503, 12.886], [-0.705, 0.844, 12.94], [-1.973, 7.514, 14.056], [-6.792, 1.419, 14.074], [-3.916, 1.953, 14.1], [-2.933, 4.76, 14.1], [-5.854, 4.222, 14.107], [-7.783, -1.37, 14.114], [-2.012, -0.249, 14.126], [-4.874, -0.801, 14.126], [-4.867, 6.991, 14.129], [-8.692, 3.628, 14.13], [-5.854, -3.607, 14.174], [-1.034, 2.518, 14.183], [-8.089, 0.309, 15.391], [-3.254, 6.425, 15.402], [-7.108, 3.077, 15.409], [-4.229, 3.638, 15.412], [-5.199, 0.859, 15.421], [-2.304, 9.17, 15.417], [-3.277, -1.356, 15.436], [-6.171, -1.915, 15.435], [-1.361, 4.2, 15.44], [-6.153, 5.853, 15.442], [-2.333, 1.406, 15.45], [-7.115, -4.708, 15.463], [-1.669, 5.866, 17.713], [-0.721, 0.837, 17.719], [-3.595, 8.069, 17.714], [-4.543, 5.296, 17.71], [-5.512, 2.524, 17.713], [-2.641, 3.077, 17.72], [-3.612, 0.297, 17.726], [-4.567, -2.478, 17.72], [-7.434, 4.73, 17.721], [-8.403, 1.966, 17.706], [-6.491, -0.247, 17.711], [-7.446, -3.031, 17.722], [-8.083, 0.304, 20.005], [-7.122, -4.695, 20.004], [-2.313, 9.185, 20.005], [-3.275, 6.41, 20.005], [-4.237, 3.634, 20.006], [-1.352, 4.19, 20.004], [-2.314, 1.413, 20.006], [-3.275, -1.364, 20.005], [-6.159, 5.854, 20.004], [-7.121, 3.077, 20.004], [-5.2, 0.858, 20.006], [-6.16, -1.917, 20.005], [-1.991, 7.518, 21.316], [-1.029, 2.522, 21.315], [-1.991, -0.255, 21.316], [-4.876, 6.962, 21.316], [-5.838, 4.186, 21.316], [-2.952, 4.742, 21.316], [-3.914, 1.966, 21.316], [-4.876, -0.81, 21.316], [-5.837, -3.586, 21.314], [-8.722, 3.631, 21.315], [-6.799, 1.411, 21.317], [-7.761, -1.365, 21.316], [-1.67, 5.853, 22.628], [-0.708, 0.857, 22.627], [-3.593, 8.074, 22.628], [-4.555, 5.298, 22.628], [-5.516, 2.522, 22.628], [-2.631, 3.077, 22.627], [-3.593, 0.301, 22.628], [-4.555, -2.475, 22.627], [-7.44, 4.743, 22.627], [-8.401, 1.967, 22.628], [-6.478, -0.254, 22.628], [-7.439, -3.03, 22.627], [-8.084, 0.298, 24.916], [-7.123, -4.699, 24.916], [-2.314, 9.181, 24.916], [-3.276, 6.405, 24.916], [-4.238, 3.628, 24.916], [-1.353, 4.184, 24.916], [-2.314, 1.408, 24.916], [-3.276, -1.368, 24.916], [-6.162, 5.849, 24.916], [-7.123, 3.074, 24.916], [-5.2, 0.853, 24.916], [-6.161, -1.923, 24.916], [-1.672, 5.852, 27.204], [-0.71, 0.855, 27.204], [-3.596, 8.073, 27.204], [-4.558, 5.297, 27.203], [-5.519, 2.521, 27.205], [-2.634, 3.076, 27.204], [-3.596, 0.3, 27.204], [-4.558, -2.475, 27.204], [-7.442, 4.742, 27.204], [-8.404, 1.966, 27.205], [-6.481, -0.254, 27.205], [-7.442, -3.031, 27.204], [-1.991, 7.517, 28.516], [-1.029, 2.521, 28.515], [-1.991, -0.255, 28.515], [-4.876, 6.962, 28.514], [-5.837, 4.186, 28.515], [-2.953, 4.741, 28.514], [-3.914, 1.966, 28.516], [-4.876, -0.811, 28.516], [-5.837, -3.586, 28.515], [-8.722, 3.631, 28.517], [-6.799, 1.41, 28.518], [-7.761, -1.366, 28.516], [-8.083, 0.299, 29.828], [-7.12, -4.695, 29.828], [-2.313, 9.184, 29.828], [-3.276, 6.406, 29.826], [-4.235, 3.633, 29.828], [-1.352, 4.187, 29.827], [-2.311, 1.412, 29.827], [-3.273, -1.366, 29.827], [-6.158, 5.852, 29.828], [-7.119, 3.078, 29.829], [-5.196, 0.856, 29.828], [-6.159, -1.921, 29.827], [-1.698, 5.838, 32.12], [-0.707, 0.861, 32.118], [-3.592, 8.048, 32.117], [-4.569, 5.291, 32.136], [-5.502, 2.523, 32.12], [-2.647, 3.073, 32.126], [-3.581, 0.286, 32.112], [-4.563, -2.493, 32.119], [-7.443, 4.757, 32.124], [-8.399, 1.964, 32.107], [-6.478, -0.266, 32.112], [-7.463, -3.028, 32.12]]}, "structure_relaxed_in_r2scan": {"lattice_angstrom": [[-1.923, 9.993, 0.0], [-7.693, -6.662, 0.0], [-2.81, -8.083, 49.708]], "species": ["Ta", "Ta", "Ta", "Ta", "Ta", "Ta", "Ta", "Ta", "Ta", "Ta", "Ta", "Ta", "C", "C", "C", "C", "C", "C", "C", "C", "C", "C", "C", "C", "Ta", "Ta", "Ta", "Ta", "Ta", "Ta", "Ta", "Ta", "Ta", "Ta", "Ta", "Ta", "Si", "Si", "Si", "Si", "Si", "Si", "Si", "Si", "Si", "Si", "Si", "Ta", "Si", "Si", "Si", "Si", "Si", "Si", "Si", "Si", "Si", "Si", "Si", "Si", "Si", "Si", "Si", "Si", "Si", "Si", "Si", "Si", "Si", "Si", "Si", "Si", "Si", "Si", "Si", "Si", "Si", "Si", "Si", "Si", "Si", "Si", "Si", "Si", "Si", "Si", "Si", "Si", "Si", "Si", "Si", "Si", "Si", "Si", "Si", "Si", "Si", "Si", "Si", "Si", "Si", "Si", "Si", "Si", "Si", "Si", "Si", "Si", "Si", "Si", "Si", "Si", "Si", "Si", "Si", "Si", "Si", "Si", "Si", "Si", "Si", "Si", "Si", "Si", "Si", "Si", "Si", "Si", "Si", "Si", "Si", "Si", "Si", "Ta", "Si", "Si", "Si", "Si", "Si", "Si", "Si", "Si", "Si", "Si", "Ta", "Ta", "Ta", "Ta", "Ta", "Ta", "Ta", "Ta", "Ta", "Ta", "Ta", "Ta", "C", "C", "C", "C", "C", "C", "C", "C", "C", "C", "C", "C", "Ta", "Ta", "Ta", "Ta", "Ta", "Ta", "Ta", "Ta", "Ta", "Ta", "Ta", "Ta", "Al", "Al", "Al", "Al", "Al", "Al", "Al", "Al", "Al", "Al", "Al", "Al", "Ta", "Ta", "Ta", "Ta", "Ta", "Ta", "Ta", "Ta", "Ta", "Ta", "Ta", "Ta", "C", "C", "C", "C", "C", "C", "C", "C", "C", "C", "C", "C", "Ta", "Ta", "Ta", "Ta", "Ta", "Ta", "Ta", "Ta", "Ta", "Ta", "Ta", "Ta", "Al", "Al", "Al", "Al", "Al", "Al", "Al", "Al", "Al", "Al", "Al", "Al", "Ta", "Ta", "Ta", "Ta", "Ta", "Ta", "Ta", "Ta", "Ta", "Ta", "Ta", "Ta", "C", "C", "C", "C", "C", "C", "C", "C", "C", "C", "C", "C", "Ta", "Ta", "Ta", "Ta", "Ta", "Ta", "Ta", "Ta", "Ta", "Ta", "Ta", "Ta", "Al", "Al", "Al", "Al", "Al", "Al", "Al", "Al", "Al", "Al", "Al", "Al"], "cartesian_positions_angstrom": [[-3.341, -1.642, -15.349], [-2.366, 8.914, -15.357], [-2.371, 1.151, -15.351], [-5.261, 0.581, -15.345], [-3.338, 6.121, -15.324], [-8.141, 0.019, -15.341], [-7.192, 2.815, -15.31], [-4.318, 3.377, -15.319], [-6.248, 5.584, -15.29], [-6.236, -2.202, -15.303], [-7.18, -4.959, -15.273], [-1.427, 3.926, -15.277], [-2.04, -0.508, -14.072], [-3.976, 1.697, -14.054], [-6.865, 1.14, -14.048], [-2.029, 7.238, -14.037], [-4.939, -1.071, -14.042], [-4.963, 6.681, -14.017], [-8.773, 3.359, -13.988], [-5.928, 3.927, -13.965], [-1.113, 2.24, -13.981], [-3.04, 4.473, -13.965], [-7.839, -1.626, -13.961], [-5.902, -3.859, -13.919], [-3.649, 7.791, -12.859], [-5.584, 2.252, -12.75], [-8.449, 1.666, -12.711], [-6.545, -0.519, -12.732], [-3.622, 0.044, -12.698], [-0.753, 0.552, -12.679], [-2.712, 2.788, -12.703], [-4.651, -2.71, -12.668], [-4.66, 5.034, -12.641], [-7.536, -3.316, -12.641], [-1.786, 5.578, -12.553], [-7.521, 4.457, -12.462], [-2.217, -1.064, -10.666], [-4.218, 1.655, -10.632], [-7.95, 0.172, -10.636], [-3.563, 6.429, -10.634], [-1.628, 3.913, -10.601], [-9.095, 2.986, -10.563], [-6.547, -2.041, -10.593], [-6.138, 5.932, -10.499], [-5.811, 3.552, -10.532], [-4.589, -0.831, -10.48], [-6.984, -4.546, -10.411], [-1.761, 1.362, -10.071], [-5.766, -3.372, -8.448], [-3.884, 0.015, -8.39], [-9.532, 3.299, -8.253], [-1.876, 3.462, -8.232], [-3.843, 6.658, -8.288], [-7.699, 0.029, -8.27], [-5.79, 3.363, -8.21], [-3.845, -2.193, -7.492], [-1.91, 1.161, -7.475], [-5.753, 1.133, -7.476], [-3.855, 4.455, -7.458], [-7.611, -2.194, -7.455], [-1.936, 7.756, -7.442], [-7.68, 4.494, -7.42], [-7.693, -2.221, -5.104], [-1.923, 7.773, -5.104], [-5.77, 1.11, -5.104], [-7.693, 4.442, -5.104], [-1.923, 1.11, -5.104], [-3.846, 4.442, -5.104], [-3.846, -2.221, -5.104], [-5.77, -1.11, -4.318], [-7.693, 2.221, -4.318], [-3.846, 2.221, -4.318], [-5.77, 5.552, -4.318], [-7.693, -4.442, -4.318], [-1.923, 5.552, -4.318], [-1.923, -1.11, -4.318], [-5.77, -1.11, -1.963], [-7.693, 2.221, -1.963], [-3.846, 2.221, -1.963], [-5.77, 5.552, -1.963], [-7.693, -4.442, -1.963], [-1.923, 5.552, -1.963], [-1.923, -1.11, -1.963], [-3.846, 0.0, -1.178], [-5.77, 3.331, -1.178], [-1.923, 3.331, -1.178], [-3.846, 6.662, -1.178], [-5.77, -3.331, -1.178], [-7.693, 0.0, -1.178], [-1.923, 9.993, -1.178], [-3.846, 0.0, 1.178], [-5.77, 3.331, 1.178], [-1.923, 3.331, 1.178], [-3.846, 6.662, 1.178], [-5.77, -3.331, 1.178], [-7.693, 0.0, 1.178], [-1.923, 9.993, 1.178], [-1.923, 1.11, 1.963], [-3.846, 4.442, 1.963], [-7.693, -2.221, 1.963], [-1.923, 7.773, 1.963], [-3.846, -2.221, 1.963], [-5.77, 1.11, 1.963], [-7.693, 4.442, 1.963], [-1.923, 1.11, 4.318], [-3.846, 4.442, 4.318], [-7.693, -2.221, 4.318], [-1.923, 7.773, 4.318], [-3.846, -2.221, 4.318], [-5.77, 1.11, 4.318], [-7.693, 4.442, 4.318], [-7.693, -4.442, 5.104], [-1.923, 5.552, 5.104], [-5.77, -1.11, 5.104], [-7.693, 2.221, 5.104], [-1.923, -1.11, 5.104], [-3.846, 2.221, 5.104], [-5.77, 5.552, 5.104], [-1.907, -1.137, 7.43], [-1.939, 5.581, 7.43], [-7.747, 2.265, 7.444], [-5.852, -1.09, 7.465], [-3.87, 2.388, 7.468], [-7.706, -4.423, 7.513], [-5.796, 5.557, 7.494], [-3.859, 0.08, 7.772], [-7.765, 0.067, 8.29], [-1.96, 9.99, 8.325], [-3.804, 6.671, 8.351], [-5.81, -3.285, 8.35], [-1.882, 3.433, 8.353], [-5.878, 3.316, 8.386], [-3.594, 0.194, 9.978], [-5.768, 5.534, 10.117], [-7.905, 0.165, 10.663], [-1.446, 3.925, 10.65], [-6.825, 3.094, 10.67], [-1.917, 9.723, 10.711], [-3.334, 6.482, 10.681], [-3.297, -1.94, 10.726], [-6.064, -3.321, 10.752], [-4.129, 3.663, 10.805], [-5.604, 0.979, 10.777], [-1.878, 1.456, 10.807], [-1.653, 5.82, 12.619], [-3.614, 0.241, 12.705], [-7.447, 4.723, 12.711], [-8.37, 1.932, 12.697], [-3.562, 8.048, 12.773], [-5.486, 2.5, 12.875], [-2.624, 3.018, 12.829], [-6.498, -0.289, 12.847], [-4.535, 5.292, 12.824], [-7.482, -3.074, 12.807], [-4.593, -2.552, 12.845], [-0.694, 0.805, 12.94], [-1.962, 7.474, 14.05], [-6.792, 1.366, 14.12], [-3.897, 1.897, 14.132], [-2.932, 4.718, 14.094], [-5.84, 4.175, 14.102], [-7.786, -1.412, 14.104], [-1.998, -0.298, 14.118], [-4.871, -0.852, 14.112], [-4.856, 6.945, 14.111], [-8.676, 3.582, 14.121], [-5.856, -3.652, 14.141], [-1.02, 2.481, 14.177], [-8.077, 0.26, 15.411], [-3.248, 6.382, 15.398], [-7.1, 3.043, 15.424], [-4.224, 3.596, 15.428], [-5.19, 0.809, 15.442], [-2.295, 9.129, 15.418], [-3.27, -1.404, 15.425], [-6.166, -1.963, 15.418], [-1.361, 4.157, 15.439], [-6.142, 5.82, 15.431], [-2.315, 1.361, 15.462], [-7.11, -4.748, 15.454], [-1.668, 5.828, 17.713], [-0.703, 0.81, 17.721], [-3.589, 8.037, 17.711], [-4.537, 5.271, 17.708], [-5.508, 2.489, 17.718], [-2.631, 3.044, 17.719], [-3.597, 0.256, 17.724], [-4.56, -2.508, 17.71], [-7.426, 4.708, 17.717], [-8.393, 1.93, 17.707], [-6.486, -0.291, 17.712], [-7.439, -3.064, 17.715], [-8.074, 0.268, 19.996], [-7.111, -4.727, 19.995], [-2.302, 9.15, 19.998], [-3.265, 6.376, 19.998], [-4.226, 3.601, 19.997], [-1.343, 4.155, 19.993], [-2.304, 1.378, 19.995], [-3.266, -1.399, 19.996], [-6.15, 5.82, 19.995], [-7.112, 3.045, 19.994], [-5.19, 0.822, 19.998], [-6.151, -1.953, 19.996], [-1.985, 7.487, 21.315], [-1.024, 2.491, 21.31], [-1.984, -0.286, 21.312], [-4.87, 6.932, 21.314], [-5.831, 4.156, 21.312], [-2.946, 4.711, 21.314], [-3.908, 1.935, 21.312], [-4.87, -0.841, 21.313], [-5.831, -3.617, 21.312], [-8.716, 3.601, 21.312], [-6.793, 1.38, 21.312], [-7.755, -1.396, 21.312], [-1.667, 5.824, 22.631], [-0.705, 0.826, 22.629], [-3.59, 8.045, 22.632], [-4.551, 5.269, 22.631], [-5.514, 2.492, 22.629], [-2.629, 3.047, 22.629], [-3.591, 0.271, 22.629], [-4.552, -2.504, 22.63], [-7.437, 4.713, 22.629], [-8.399, 1.936, 22.631], [-6.476, -0.284, 22.632], [-7.437, -3.059, 22.629], [-8.07, 0.272, 24.913], [-7.108, -4.725, 24.91], [-2.3, 9.154, 24.912], [-3.261, 6.379, 24.912], [-4.223, 3.602, 24.91], [-1.339, 4.158, 24.911], [-2.3, 1.381, 24.911], [-3.262, -1.394, 24.912], [-6.148, 5.824, 24.911], [-7.108, 3.047, 24.911], [-5.184, 0.826, 24.912], [-6.146, -1.949, 24.912], [-1.668, 5.827, 27.193], [-0.706, 0.831, 27.192], [-3.59, 8.048, 27.194], [-4.554, 5.272, 27.191], [-5.514, 2.496, 27.192], [-2.63, 3.052, 27.191], [-3.591, 0.276, 27.194], [-4.553, -2.5, 27.192], [-7.438, 4.717, 27.192], [-8.399, 1.941, 27.194], [-6.475, -0.28, 27.193], [-7.438, -3.055, 27.19], [-1.986, 7.492, 28.512], [-1.024, 2.496, 28.508], [-1.986, -0.279, 28.512], [-4.871, 6.937, 28.51], [-5.832, 4.162, 28.509], [-2.948, 4.717, 28.507], [-3.909, 1.941, 28.509], [-4.87, -0.835, 28.51], [-5.832, -3.611, 28.508], [-8.717, 3.606, 28.511], [-6.794, 1.386, 28.512], [-7.755, -1.391, 28.51], [-8.075, 0.274, 29.83], [-7.113, -4.721, 29.823], [-2.305, 9.159, 29.829], [-3.267, 6.381, 29.823], [-4.227, 3.607, 29.824], [-1.344, 4.161, 29.824], [-2.305, 1.388, 29.827], [-3.265, -1.391, 29.827], [-6.151, 5.826, 29.826], [-7.112, 3.052, 29.827], [-5.19, 0.832, 29.828], [-6.151, -1.947, 29.824], [-1.679, 5.82, 32.11], [-0.707, 0.842, 32.104], [-3.587, 8.037, 32.103], [-4.565, 5.271, 32.118], [-5.496, 2.511, 32.107], [-2.639, 3.059, 32.114], [-3.574, 0.274, 32.103], [-4.555, -2.506, 32.105], [-7.446, 4.736, 32.11], [-8.388, 1.94, 32.096], [-6.467, -0.282, 32.099], [-7.454, -3.046, 32.11]]}}, {"contact_face": "(0001)", "contact_strains_percent": [-5.5, -5.5], "area_angstrom2": 51.3, "formula": "C28Al21Si60Ta58", "electron_barrier_eV": 0.26, "hole_barrier_eV": 0.86, "interface_energy_J_per_m2": 1.2, "depth_of_the_deepest_atom_whose_bonding_differs_from_the_bulks_angstrom": 3.9, "k_mesh": [4, 4, 1], "largest_force_eV_per_angstrom": 0.106, "relaxation_settled": true, "thickest_mixed_layer_angstrom": 0.5, "contact_atoms": 107, "contact_atoms_over_3.6_angstrom_from_the_semiconductors": 85, "structure_from_the_learned_potential": {"lattice_angstrom": [[7.693, 0.0, 0.0], [-3.846, 6.662, 0.0], [-2.773, 1.27, 49.535]], "species": ["Ta", "Ta", "Ta", "Ta", "Ta", "Ta", "Ta", "C", "C", "C", "C", "C", "C", "C", "Ta", "Ta", "Ta", "Ta", "Ta", "Ta", "Ta", "Si", "Si", "Si", "Si", "Si", "Si", "Ta", "Si", "Si", "Si", "Si", "Si", "Si", "Si", "Si", "Si", "Si", "Si", "Si", "Si", "Si", "Si", "Si", "Si", "Si", "Si", "Si", "Si", "Si", "Si", "Si", "Si", "Si", "Si", "Si", "Si", "Si", "Si", "Si", "Si", "Si", "Si", "Si", "Si", "Si", "Si", "Si", "Si", "Si", "Si", "Si", "Si", "Si", "Si", "Si", "Ta", "Si", "Si", "Si", "Si", "Si", "Si", "Ta", "Ta", "Ta", "Ta", "Ta", "Ta", "Ta", "C", "C", "C", "C", "C", "C", "C", "Ta", "Ta", "Ta", "Ta", "Ta", "Ta", "Ta", "Al", "Al", "Al", "Al", "Al", "Al", "Al", "Ta", "Ta", "Ta", "Ta", "Ta", "Ta", "Ta", "C", "C", "C", "C", "C", "C", "C", "Ta", "Ta", "Ta", "Ta", "Ta", "Ta", "Ta", "Al", "Al", "Al", "Al", "Al", "Al", "Al", "Ta", "Ta", "Ta", "Ta", "Ta", "Ta", "Ta", "C", "C", "C", "C", "C", "C", "C", "Ta", "Ta", "Ta", "Ta", "Ta", "Ta", "Ta", "Al", "Al", "Al", "Al", "Al", "Al", "Al"], "cartesian_positions_angstrom": [[0.009, 0.002, -15.283], [-1.648, 4.757, -15.28], [0.565, 2.853, -15.279], [1.107, 5.722, -15.279], [5.496, 1.907, -15.259], [3.309, 3.802, -15.259], [2.761, 0.961, -15.257], [0.01, 4.444, -13.99], [2.741, 5.411, -13.969], [-0.518, 1.594, -13.969], [-2.193, 6.325, -13.967], [4.946, 3.488, -13.936], [2.216, 2.533, -13.935], [4.409, 0.647, -13.935], [-1.078, 3.185, -12.657], [-0.535, 6.013, -12.656], [1.643, 4.129, -12.656], [4.356, 5.075, -12.62], [1.135, 1.228, -12.615], [6.08, 0.363, -12.618], [3.856, 2.221, -12.485], [2.04, 2.661, -10.528], [5.137, 3.56, -10.524], [4.371, 0.44, -10.525], [2.425, 5.538, -10.483], [-2.161, 5.991, -10.481], [-0.266, 1.781, -10.479], [0.007, 4.44, -10.03], [-3.837, 6.665, -8.588], [3.886, 0.092, -8.25], [5.688, 3.319, -8.251], [1.99, 3.261, -8.253], [0.008, 4.447, -7.463], [5.863, 1.088, -7.456], [3.833, 4.528, -7.458], [1.864, 1.052, -7.456], [1.923, 1.11, -5.104], [0.0, 4.442, -5.104], [5.77, 1.11, -5.104], [3.846, 4.442, -5.104], [3.846, 2.221, -4.318], [1.923, 5.552, -4.318], [0.0, 2.221, -4.318], [-1.923, 5.552, -4.318], [3.846, 2.221, -1.963], [1.923, 5.552, -1.963], [0.0, 2.221, -1.963], [-1.923, 5.552, -1.963], [-1.923, 3.331, -1.178], [-3.846, 6.662, -1.178], [1.923, 3.331, -1.178], [0.0, 6.662, -1.178], [-1.923, 3.331, 1.178], [-3.846, 6.662, 1.178], [1.923, 3.331, 1.178], [0.0, 6.662, 1.178], [0.0, 4.442, 1.963], [1.923, 1.11, 1.963], [3.846, 4.442, 1.963], [5.77, 1.11, 1.963], [0.0, 4.442, 4.318], [1.923, 1.11, 4.318], [3.846, 4.442, 4.318], [5.77, 1.11, 4.318], [1.923, 5.552, 5.104], [3.846, 2.221, 5.104], [-1.923, 5.552, 5.104], [0.0, 2.221, 5.104], [-0.01, 2.221, 7.462], [-1.87, 5.615, 7.459], [3.861, 2.135, 7.458], [1.828, 5.573, 7.459], [2.005, 3.341, 8.25], [5.705, 3.404, 8.249], [3.8, 6.577, 8.253], [3.836, -0.0, 8.586], [-0.006, 2.218, 10.04], [5.245, 1.139, 10.493], [2.15, 0.65, 10.493], [0.27, 4.875, 10.497], [-2.057, 4.014, 10.526], [2.57, 3.096, 10.528], [3.305, 6.215, 10.53], [3.836, 4.446, 12.476], [1.616, 6.306, 12.596], [-1.135, 5.442, 12.596], [3.338, 1.593, 12.597], [1.086, 3.478, 12.641], [6.054, 2.547, 12.641], [0.528, 0.652, 12.642], [4.394, 2.876, 13.91], [2.2, 4.751, 13.911], [-2.774, 5.713, 13.912], [-0.562, 3.828, 13.931], [1.655, 1.904, 13.931], [6.573, 0.946, 13.931], [3.838, 0.005, 13.934], [2.747, 3.179, 15.227], [-2.211, 4.137, 15.227], [3.285, 6.027, 15.228], [0.54, 5.08, 15.239], [2.188, 0.325, 15.24], [4.938, 1.276, 15.24], [-0.009, 2.227, 15.257], [6.03, 2.544, 17.53], [1.092, 3.493, 17.529], [-1.11, 5.395, 17.528], [0.535, 0.633, 17.529], [3.834, 4.444, 17.528], [1.636, 6.348, 17.529], [3.283, 1.588, 17.529], [-2.211, 4.129, 19.82], [0.537, 5.081, 19.82], [2.185, 0.322, 19.82], [-0.013, 2.226, 19.82], [3.284, 6.033, 19.82], [4.933, 1.274, 19.82], [2.735, 3.177, 19.82], [-0.561, 3.811, 21.14], [2.186, 4.763, 21.14], [3.835, 0.004, 21.14], [1.637, 1.908, 21.14], [-2.759, 5.715, 21.14], [6.582, 0.956, 21.14], [4.384, 2.86, 21.14], [6.032, 2.543, 22.459], [1.086, 3.495, 22.459], [-1.112, 5.398, 22.459], [0.537, 0.64, 22.459], [3.834, 4.446, 22.459], [1.636, 6.35, 22.459], [3.284, 1.591, 22.459], [-2.213, 4.124, 24.752], [0.535, 5.076, 24.752], [2.183, 0.317, 24.752], [-0.015, 2.221, 24.752], [3.282, 6.028, 24.752], [4.93, 1.269, 24.752], [2.733, 3.173, 24.752], [6.028, 2.543, 27.043], [1.083, 3.495, 27.043], [-1.115, 5.398, 27.043], [0.533, 0.64, 27.043], [3.83, 4.446, 27.043], [1.632, 6.35, 27.043], [3.281, 1.591, 27.043], [-0.563, 3.81, 28.361], [2.184, 4.763, 28.361], [3.833, 0.004, 28.362], [1.635, 1.907, 28.361], [-2.761, 5.714, 28.361], [6.58, 0.955, 28.362], [4.382, 2.859, 28.362], [-2.21, 4.129, 29.681], [0.537, 5.08, 29.68], [2.185, 0.322, 29.681], [-0.012, 2.226, 29.68], [3.284, 6.032, 29.681], [4.933, 1.274, 29.681], [2.735, 3.178, 29.68], [6.036, 2.537, 31.972], [1.082, 3.49, 31.98], [-1.112, 5.396, 31.974], [0.529, 0.637, 31.974], [3.83, 4.438, 31.974], [1.626, 6.34, 31.972], [3.279, 1.595, 31.972]]}, "structure_relaxed_in_r2scan": {"lattice_angstrom": [[7.693, 0.0, 0.0], [-3.846, 6.662, 0.0], [-2.8, 1.283, 49.636]], "species": ["Ta", "Ta", "Ta", "Ta", "Ta", "Ta", "Ta", "C", "C", "C", "C", "C", "C", "C", "Ta", "Ta", "Ta", "Ta", "Ta", "Ta", "Ta", "Si", "Si", "Si", "Si", "Si", "Si", "Ta", "Si", "Si", "Si", "Si", "Si", "Si", "Si", "Si", "Si", "Si", "Si", "Si", "Si", "Si", "Si", "Si", "Si", "Si", "Si", "Si", "Si", "Si", "Si", "Si", "Si", "Si", "Si", "Si", "Si", "Si", "Si", "Si", "Si", "Si", "Si", "Si", "Si", "Si", "Si", "Si", "Si", "Si", "Si", "Si", "Si", "Si", "Si", "Si", "Ta", "Si", "Si", "Si", "Si", "Si", "Si", "Ta", "Ta", "Ta", "Ta", "Ta", "Ta", "Ta", "C", "C", "C", "C", "C", "C", "C", "Ta", "Ta", "Ta", "Ta", "Ta", "Ta", "Ta", "Al", "Al", "Al", "Al", "Al", "Al", "Al", "Ta", "Ta", "Ta", "Ta", "Ta", "Ta", "Ta", "C", "C", "C", "C", "C", "C", "C", "Ta", "Ta", "Ta", "Ta", "Ta", "Ta", "Ta", "Al", "Al", "Al", "Al", "Al", "Al", "Al", "Ta", "Ta", "Ta", "Ta", "Ta", "Ta", "Ta", "C", "C", "C", "C", "C", "C", "C", "Ta", "Ta", "Ta", "Ta", "Ta", "Ta", "Ta", "Al", "Al", "Al", "Al", "Al", "Al", "Al"], "cartesian_positions_angstrom": [[0.044, -0.007, -15.329], [-1.617, 4.739, -15.328], [0.599, 2.846, -15.328], [1.142, 5.716, -15.328], [5.542, 1.896, -15.302], [3.333, 3.798, -15.312], [2.792, 0.946, -15.293], [0.033, 4.436, -14.027], [2.773, 5.403, -14.005], [-0.501, 1.58, -13.994], [-2.174, 6.331, -13.998], [4.965, 3.477, -13.97], [2.244, 2.525, -13.963], [4.433, 0.643, -13.961], [-1.056, 3.174, -12.694], [-0.524, 6.003, -12.707], [1.662, 4.134, -12.71], [4.379, 5.065, -12.665], [1.153, 1.232, -12.628], [6.105, 0.352, -12.627], [3.877, 2.205, -12.504], [2.031, 2.71, -10.541], [5.19, 3.596, -10.551], [4.354, 0.387, -10.552], [2.439, 5.522, -10.491], [-2.178, 6.02, -10.523], [-0.252, 1.782, -10.476], [-0.012, 4.459, -10.056], [-3.862, 6.683, -8.541], [3.848, 0.088, -8.248], [5.69, 3.306, -8.241], [2.005, 3.293, -8.244], [0.007, 4.441, -7.462], [5.833, 1.078, -7.455], [3.847, 4.545, -7.454], [1.841, 1.08, -7.455], [1.923, 1.11, -5.104], [0.0, 4.442, -5.104], [5.77, 1.11, -5.104], [3.846, 4.442, -5.104], [3.846, 2.221, -4.318], [1.923, 5.552, -4.318], [0.0, 2.221, -4.318], [-1.923, 5.552, -4.318], [3.846, 2.221, -1.963], [1.923, 5.552, -1.963], [0.0, 2.221, -1.963], [-1.923, 5.552, -1.963], [-1.923, 3.331, -1.178], [-3.846, 6.662, -1.178], [1.923, 3.331, -1.178], [0.0, 6.662, -1.178], [-1.923, 3.331, 1.178], [-3.846, 6.662, 1.178], [1.923, 3.331, 1.178], [0.0, 6.662, 1.178], [0.0, 4.442, 1.963], [1.923, 1.11, 1.963], [3.846, 4.442, 1.963], [5.77, 1.11, 1.963], [0.0, 4.442, 4.318], [1.923, 1.11, 4.318], [3.846, 4.442, 4.318], [5.77, 1.11, 4.318], [1.923, 5.552, 5.104], [3.846, 2.221, 5.104], [-1.923, 5.552, 5.104], [0.0, 2.221, 5.104], [-0.001, 2.211, 7.458], [-1.845, 5.577, 7.445], [3.852, 2.122, 7.447], [1.857, 5.58, 7.445], [2.007, 3.355, 8.238], [5.698, 3.368, 8.245], [3.837, 6.568, 8.235], [3.856, -0.02, 8.51], [0.026, 2.202, 10.02], [5.23, 1.174, 10.482], [2.167, 0.617, 10.507], [0.292, 4.883, 10.47], [-2.04, 3.953, 10.538], [2.511, 3.1, 10.544], [3.334, 6.285, 10.55], [3.83, 4.447, 12.475], [1.602, 6.323, 12.577], [-1.134, 5.417, 12.569], [3.303, 1.587, 12.594], [1.073, 3.489, 12.671], [6.04, 2.544, 12.691], [0.524, 0.655, 12.682], [4.378, 2.88, 13.932], [2.197, 4.756, 13.924], [-2.777, 5.707, 13.928], [-0.577, 3.826, 13.963], [1.651, 1.913, 13.961], [6.568, 0.94, 13.961], [3.822, 0.009, 13.938], [2.74, 3.18, 15.274], [-2.214, 4.138, 15.272], [3.28, 6.024, 15.268], [0.542, 5.088, 15.253], [2.18, 0.32, 15.277], [4.927, 1.282, 15.27], [-0.008, 2.226, 15.293], [6.025, 2.544, 17.565], [1.085, 3.501, 17.564], [-1.11, 5.398, 17.564], [0.535, 0.637, 17.565], [3.832, 4.448, 17.562], [1.63, 6.353, 17.562], [3.28, 1.592, 17.565], [-2.208, 4.129, 19.855], [0.544, 5.08, 19.856], [2.191, 0.321, 19.857], [-0.007, 2.225, 19.856], [3.289, 6.032, 19.852], [4.939, 1.273, 19.858], [2.74, 3.177, 19.854], [-0.566, 3.812, 21.175], [2.182, 4.764, 21.176], [3.83, 0.005, 21.177], [1.632, 1.909, 21.175], [-2.764, 5.716, 21.176], [6.577, 0.957, 21.176], [4.379, 2.86, 21.177], [6.019, 2.544, 22.496], [1.073, 3.495, 22.496], [-1.126, 5.398, 22.496], [0.523, 0.64, 22.498], [3.819, 4.448, 22.494], [1.621, 6.351, 22.496], [3.27, 1.592, 22.496], [-2.214, 4.129, 24.791], [0.532, 5.08, 24.792], [2.181, 0.321, 24.792], [-0.016, 2.225, 24.792], [3.28, 6.032, 24.792], [4.929, 1.274, 24.791], [2.731, 3.177, 24.791], [6.019, 2.543, 27.086], [1.073, 3.495, 27.089], [-1.125, 5.398, 27.089], [0.524, 0.64, 27.089], [3.822, 4.446, 27.086], [1.623, 6.351, 27.088], [3.272, 1.592, 27.086], [-0.565, 3.812, 28.407], [2.183, 4.764, 28.407], [3.831, 0.004, 28.408], [1.634, 1.908, 28.407], [-2.763, 5.715, 28.408], [6.58, 0.957, 28.409], [4.381, 2.861, 28.407], [-2.203, 4.128, 29.728], [0.544, 5.08, 29.732], [2.193, 0.322, 29.729], [-0.005, 2.227, 29.73], [3.29, 6.032, 29.729], [4.939, 1.274, 29.727], [2.74, 3.178, 29.728], [6.041, 2.538, 32.022], [1.087, 3.492, 32.033], [-1.109, 5.403, 32.022], [0.536, 0.642, 32.024], [3.834, 4.442, 32.022], [1.627, 6.348, 32.022], [3.284, 1.6, 32.022]]}}], "notes_on_the_results": {"notes": ["at electron barriers under 0.11 eV the Fermi level is inside r²SCAN's own conduction band, whose electrons may hold the barrier up", "the search could add or remove atoms at the chemical potentials given, as if from a reservoir, and the interface energy includes what that gained; had the two crystals been their only source, with pure elements left over, the same cells would give 2.36 J/m², or less if those elements reacted in turn"]}, "run_times": ["structure search with the learned potential PET-MAD, 2 runs (167 to 288 atoms): 722 to 1,488 s each on 16 vCPUs (AMD EPYC).", "r²SCAN relaxation in our DFT code (288 atoms): 319 s on 60 vCPUs (AMD EPYC).", "r²SCAN single point in our DFT code (288 atoms): 772 s on 60 vCPUs (AMD EPYC).", "r²SCAN relaxation in our DFT code (167 atoms): 283 s on 16 vCPUs (Intel Xeon).", "r²SCAN single point in our DFT code (167 atoms): 210 s on 16 vCPUs (AMD EPYC)."]}